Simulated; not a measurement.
{"formula": "CsPbMgCl6", "space_group": "P312", "property": "altermagnetism and spin splitting", "method": {"name": "r²SCAN+rVV10", "program": "dft", "known_error": "Its classing of a given order agreed with a second analysis for all 137 antiferromagnets in our tests, so it is as sure as the calculated order and structure."}, "notes": ["These values belong to the calculated collinear order, which may well not be the real one, and another order would have others.", "The values leave out spin–orbit coupling.", "The remaining notes are on the crystal's structure and ground state.", "r²SCAN+rVV10 can choose the wrong magnetic order, or give one to a crystal that really has none."], "caution": "The crystal's structure or ground state is in some doubt; see the notes after the results.", "structure": {"cell": {"a": 6.752, "c": 7.677}, "sites": [["Cs", "1a", 0, 0, 0], ["Pb", "1d", "1/3", "2/3", 0.5], ["Mg", "1f", "2/3", "1/3", 0.5], ["Cl", "6l", 0.382, 0.0226, 0.3054]], "relaxed_in": "r²SCAN+rVV10", "starting_structure": "a calculated one from the Alexandria database"}, "values": {"is_altermagnet": false, "largest_spin_moment_within_a_sphere_μB": 0.19}, "ground_state": {"method": "r²SCAN+rVV10", "program": "dft", "energy_above_hull_meV_per_atom": 106, "magnetic_order": "antiferromagnetic", "kind_of_order_is_decided_in_this_method": false}, "notes_on_the_results": {"notes": ["In the calculated order, spins are parallel out to 4.76 Å, and opposed in half of the Cl–Cl pairs at 5.01 Å and in all at 5.21 Å. The real crystal's pattern can be another.", "It isn't an altermagnet, since a translation takes one spin's atoms to the other's, which makes the two spins' bands the same at every k-point. None of the orders that were searched is one.", "The remaining notes are on the crystal's structure and ground state.", "The magnetic order is undecided, since the lowest states are too close to rank with confidence.", "The gap depends on the order: in r²SCAN+rVV10 and on the same k-points, another state, with a net moment of 1.0 μB per formula unit, has a gap that is 0.10 eV narrower.", "In r²SCAN+rVV10, a gap as narrow as this crystal's is often half the real one, or less.", "By the formula's charges, its Pb has a partly filled s shell, so in the real crystal those ions may split into two valences, and have no moments. In our tests the lowest forms of BaBiO₃, SrBiO₃ and BiO₂ had two Bi sites and no moments."]}}